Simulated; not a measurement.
{"formula": "Mg7NiO8", "space_group": "P4/mmm", "property": "barrier to an ion's migration", "of": {"ion": "Mg", "charge": 2, "mechanism": "vacancy", "path": "the easiest"}, "method": {"name": "r²SCAN+U (U = 2.4 eV on Ni) in a supercell, on paths from nudged elastic bands in the learned potential PET-OMat", "program": "The DFT code, with UPET 0.3.1 and ASE 3.30 for the paths", "known_error": ""}, "notes": ["The barrier is the least energy, above the lowest form of one isolated vacancy, at which the hops that were found join into an endless path. The energy to make the vacancy, its binding to other defects, and zero-point motion are left out.", "The supercell has 64 atoms and repeats every 8.4 Å, with the crystal's lattice held. The vacancy is made by removing Mg²⁺, against a uniform background charge, so no polaron goes with it.", "The potential's own figures come from structures that the learned potential PET-OMat relaxed and DFT didn't. The potential was trained on PBE, and has no notion of charge.", "The limiting hop is that of DFT's path, and needn't be the one that sets the potential's own barrier.", "Within one search, any second potential only recalculates the energies, with no atom moved, and its figures aren't given here.", "An element's sites are numbered in the order in which the structure lists them.", "Fixed settings of the search for hops, unless a run says otherwise: BFGS relaxes the defect's forms to 0.015 eV/Å or for 150 steps, whichever comes first. Each hop is first relaxed halfway along, in up to 5 of the roomiest ways past the atoms in between. Only hops that may bear on a barrier, and a few more, get a band, by one of those ways. Another way gets one only if its middle lies below that band's top, so a lower way can be missed. A band starts with 5 to 9 images between its ends, and has springs of 1 eV/Å² and the improved tangent. FIRE moves it to 0.3 eV/Å or for 25 steps, and then, with its top image climbing and looser limits for the others, to 0.04 eV/Å or for 80 steps. A band that passes a resting place is split there. A top image that hasn't settled is then moved on its own, by BFGS. A hop is given up if its ends relax to other places, if over 0.12 eV/Å is left on its top image, or if an atom jumps over 2.2 Å between images. In a larger cell BFGS relaxes each form and saddle to 0.01 eV/Å or for 110 steps, with a saddle kept from moving along its unstable mode, or along its band if none is found. It counts as lost there if its fastest atom's distance to one of its 4 nearest neighbours changes by over 0.3 Å. Any band still running 120 minutes into the search is stopped, and so is any relaxation at 180 minutes.", "Fixed settings of the denser bands in PET-OMat: up to 12 hops that still have no saddle, and may decide the easiest path or the barrier that was asked for, get such bands from two starts, and keep the lower. Those have 7 to 35 images between their ends, whatever number the run has set, and springs of 5 eV/Å². FIRE moves them whole for up to 250 steps, and only then do their top images climb, by BFGS. They are given up 220 minutes into the search, and in this potential the search's other two limits on time are 180 minutes longer than usual.", "Fixed settings of DFT's correction of a hop: it takes up to 10 quasi-Newton steps, which start from the potential's force constants and move no atom over 0.2 Å. They end once the next is predicted to change the energy by under 0.02 eV, or 0.06 after the last that is allowed, and that change is added. A saddle whose first forces reach 0.15 eV/Å (rms) is also tested by a step off it, if any step is left.", "The remaining notes are on the crystal's structure and ground state.", "In our tests on oxides of divalent Mn or Ni, the gap in r²SCAN with a U was mostly too narrow, by up to 1.8 eV.", "r²SCAN+U can choose the wrong magnetic order, or give one to a crystal that really has none."], "values": {"barrier_eV": 2.15, "path_crosses_the_crystal": "in the ab plane", "hops_calculated_in_DFT": [{"between": "Mg4 and Mg2", "length_Å": 2.96, "direction": "along ⟨201⟩", "saddle_above_the_lowest_form_eV": 2.15}, {"between": "Mg4 and Mg4", "length_Å": 2.97, "direction": "along ⟨110⟩", "saddle_above_the_lowest_form_eV": 2.25}, {"between": "Mg3 and Mg4", "length_Å": 2.98, "direction": "along ⟨201⟩", "saddle_above_the_lowest_form_eV": 2.25}, {"between": "Mg1 and Mg4", "length_Å": 2.98, "direction": "along ⟨201⟩", "saddle_above_the_lowest_form_eV": 2.3}, {"between": "Mg3 and Mg1", "length_Å": 2.97, "direction": "along ⟨110⟩", "saddle_above_the_lowest_form_eV": 2.3}], "energy_above_the_lowest_form_eV": {"Mg3": 0.0, "Mg1": 0.12, "Mg4": 0.14, "Mg2": 0.17}, "neighbours_of_the_moving_ion": {"at_the_limiting_saddle": "2 O at 1.80 Å, 2 more O at 2.46 Å and 2 Ni at 2.57 to 2.65 Å", "nearest_other_atom_there": "O at 2.59 Å", "nearest_O_there_had_they_not_moved": "1.46 to 1.51 Å", "nearest_O_when_it_is_on_its_lattice_site": "6 at 2.10 Å"}, "by_the_learned_potential_alone": {"barrier_without_size_correction_eV": null, "energies_along_the_limiting_hop_without_size_correction_eV": [0.31, 0.8, 1.7, 2.25, 1.73, 0.77, 0.25], "limiting_hop_bows_by_Å": 0.0}}, "structure": {"cell": {"a": 4.203, "c": 8.399}, "sites": [["Mg", "1a", 0, 0, 0], ["Mg", "1b", 0, 0, 0.5], ["Mg", "1c", 0.5, 0.5, 0], ["Mg", "4i", 0, 0.5, 0.2513], ["Ni", "1d", 0.5, 0.5, 0.5], ["O", "2e", 0, 0.5, 0.5], ["O", "2f", 0, 0.5, 0], ["O", "2g", 0, 0, 0.2508], ["O", "2h", 0.5, 0.5, 0.2491]], "relaxed_in": "r²SCAN+U (U = 2.4 eV on Ni)", "starting_structure": "a calculated one, made by putting other elements into a structure from the Materials Project or the Crystallography Open Database and relaxing it with the learned potential PET-OMat"}, "ground_state": {"method": "r²SCAN+U", "program": "dft", "energy_above_hull_meV_per_atom": 1, "magnetic_order": "antiferromagnetic"}, "notes_on_the_results": {"notes": ["As the potential relaxes it in this supercell, without DFT, the vacancy is lowest at Mg3. It is 0.25 eV higher at Mg2, 0.31 eV higher at Mg4 and 0.45 eV higher at Mg1.", "The barrier isn't corrected for the strain between the defect and its periodic copies, which is often worth 0.1 eV. The potential's correction, from a cell of 320 atoms (15.7 Å), wasn't applied, since the potential misses r²SCAN+U's energy for a form or saddle here by over 0.2 eV. With the larger cell's energies, the potential's own barrier would go from 2.08 to 2.03 eV. No elastic band was run there, and its forms and saddles were only relaxed again, so one of them may have turned into another. By a sum over point charges, the charge's interaction with its copies makes the barrier too high by about 0.8 eV divided by the static permittivity, which wasn't calculated.", "The supercell's net moment is 0.0 μB with the vacancy at rest, and 0.0 at the saddle. Each was started from one pattern of spins, and other states of the spins or orbitals, which weren't searched, could shift the barrier.", "On the potential's vacancy and saddle, r²SCAN+U found forces of 0.28 eV/Å (rms). Relaxing them in r²SCAN+U moved atoms by up to 0.06 Å. That took 1 step for the vacancy and 1 step for the saddle.", "Joining hops into one network in all three directions takes 2.25 eV, by a calculation that rests partly on structures which only the potential relaxed.", "The potential's own barrier has no value, since the vacancy's forms shift against each other by 0.17 eV between supercells of 64 and 320 atoms. Taken as they stand, its energies give 2.08 eV in this supercell. PET-OMat learned the oxides and fluorides of Ni with a Hubbard U. PET-OMat takes no spins as input, and learned mostly from parallel ones.", "The search follows a limited number of forms and hops, and can miss a lower path. Of 13 candidate hops, 5 were followed to a saddle. The search dropped 8 of the 13 beforehand, for lying over about 5 eV halfway or for sliding to another resting place."]}, "run_times": {"this_property": ["The learned potential PET-OMat, relaxations and nudged elastic bands for a vacancy's hops, then single points of the smaller cell in MACE-MPA-0 (63 atoms, at least 5 paths, minima and saddles relaxed again with 319 atoms): 3.3 min on 16 vCPUs (AMD EPYC).", "The learned potential PET-OMat, finite-difference Hessian to precondition DFT's steps, 9 runs (63 atoms): 28 to 51 s each on 4 vCPUs, summing to 5.9 min.", "r²SCAN+U single point, 24 runs (63 atoms, 1 k-point, spin-polarised, charged cell): 16 to 27 s each on 4 vCPUs (AMD EPYC), summing to 8.4 min.", "Together these used 1.8 vCPU-hours."]}}